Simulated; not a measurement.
{"formula": "Mg14NiVO16", "space_group": "P4/mmm", "property": "Bader charges", "method": {"name": "r²SCAN+U (U = 2.4 eV on Ni and 1 eV on V), with Bader's analysis of the density", "program": "our DFT code", "known_error": "In our tests on over 100 crystals, our DFT code's and VASP's mean charges of an element differed by 0.01 e in the median, and by about 0.3 e at most, in perchlorates, where our DFT code's match a calculation with all the electrons."}, "notes": ["Sites are numbered by element in the order of the structure's list, and are given only where an element's atoms differ by 0.05 e or more.", "A Bader charge is not an oxidation state: in a salt it's usually smaller, and in an alloy it also counts how the atoms share the space.", "Our own script averages the atoms' charges, and gives any maximum of the density on a bond between two like atoms of a non-metal or metalloid to those atoms.", "The remaining notes are on the crystal's structure and ground state.", "In our tests on oxides, the gap in r²SCAN with a U missed measured ones by 0.5 eV on average, and was about as often too wide as too narrow.", "r²SCAN+U can choose the wrong magnetic order, or give one to a crystal that really has none."], "caution": "The crystal's structure or ground state is in some doubt; see the notes after the results.", "structure": {"cell": {"a": 8.422, "c": 4.214}, "sites": [["Mg", "2e", 0, 0.5, 0.5], ["Mg", "4k", 0.2489, 0.2489, 0.5], ["Mg", "4l", 0.2489, 0, 0], ["Mg", "4n", 0.2489, 0.5, 0], ["Ni", "1b", 0, 0, 0.5], ["V", "1d", 0.5, 0.5, 0.5], ["O", "1a", 0, 0, 0], ["O", "1c", 0.5, 0.5, 0], ["O", "2f", 0, 0.5, 0], ["O", "4j", 0.2499, 0.2499, 0], ["O", "4m", 0.2503, 0, 0.5], ["O", "4o", 0.245, 0.5, 0.5]], "relaxed_in": "r²SCAN+U (U = 2.4 eV on Ni and 1 eV on V)", "starting_structure": "a calculated one from the Materials Project"}, "values": {"mean_charges_e": {"Mg": 1.74, "Ni": 1.24, "V": 1.45, "O": -1.69}, "charges_of_unlike_sites_e": {"O1": -1.59, "O2": -1.65, "O3": -1.74, "O4": -1.74, "O5": -1.66, "O6": -1.7}, "mean_basin_volumes_Å3": {"Mg": 4.5, "Ni": 8.7, "V": 9.3, "O": 13.7}}, "ground_state": {"method": "r²SCAN+U", "program": "our DFT code", "energy_above_hull_meV_per_atom": 32, "magnetic_order": "antiferromagnetic"}, "notes_on_the_results": {"notes": ["The remaining notes are on the crystal's structure and ground state.", "The lowest calculated mixture of competing phases rests on the fitted energy of Ni, with which that metal's compounds are usually off by 0.1 eV for each of its atoms, and seldom by over 0.3. Alloys and other metal-rich compounds of Ni are left out in r²SCAN+U, and one of them might lower the mixture."]}, "run_times": {"this_property": ["Our DFT code, r²SCAN+U single point with Bader charges (64 atoms, 5×5×5 k-mesh, spin-polarised): 72 s on 16 vCPUs (AMD EPYC)."]}}